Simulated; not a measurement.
{"formula": "Ni5Si2", "space_group": "Cccm", "property": "optical response and colour of a metal", "method": {"name": "r²SCAN", "program": "dft", "known_error": "In our tests on 21 metals, its reflectance near 633 nm missed the measured one by 4 percentage points in the median, but by 19 to 28 in copper, TiN and AuAl₂, and in an earlier test by 38 in VN."}, "notes": ["The spectrum is that of independent particles, without local fields or spin–orbit coupling. The free electrons' damping isn't calculated, but taken as 0.1 eV. The transitions between bands are smeared by 0.1 eV, and their lifetimes, which would smooth peaks and dips, are left out.", "A reflectance is a flat surface's at normal incidence, and the colour is that of its mirror reflection in daylight. They and ε are means over polarisations. The film is free-standing and has that mean ε, and the sunlight is AM1.5G. The sphere is far smaller than the wavelength, and a value for a range is a mean over photon energy.", "The lowest plasmon is taken as the first energy at which ε₁ rises through zero with an ε₂ under 2, or under 5 if that zero is sharp. The strongest peak of energy loss can lie far higher. Over 8 eV ε₁ often grazes zero, so the plasmon can be many eV wide, and another zero could have counted. Its energy hasn't been tested against measurement."], "structure": {"cell": {"a": 5.655, "b": 11.014, "c": 4.868}, "sites": [["Ni", "4a", 0, 0, 0.25], ["Ni", "8h", 0, 0.2291, 0.25], ["Ni", "8l", 0.1609, 0.4068, 0], ["Si", "8l", 0.2336, 0.617, 0]], "relaxed_in": "r²SCAN", "starting_structure": "a calculated one from the Alexandria database"}, "values": {"unscreened_plasma_energy_of_free_electrons_eV": 2.99, "least_unscreened_plasma_energy_over_polarisations_eV": 2.34, "polarisation_of_plasmon_and_onset": "along a", "lowest_plasmon_eV": 19.68, "interband_onset_eV": null, "reflectance_percent": {"450 nm": 49, "550 nm": 59, "633 nm": 59, "650 nm": 59}, "permittivity_at_633_nm": {"ε1": -3.8, "ε2": 21}, "interband_ε2": {"0.5 eV": 113, "0.75 eV": 66, "1 eV": 40, "1.25 eV": 28, "1.5 eV": 23, "2 eV": 20, "3 eV": 9.4, "5 eV": 8.0}, "plasmonic_quality_−ε1/ε2_at_633_nm": 0.18, "colour_CIELAB": {"L*": 81, "a*": -2, "b*": 8, "C*": 8}, "sunlight_absorbed_by_an_opaque_piece_percent": 39, "daylight_through_a_10_nm_film_percent": 25, "width_of_hyperbolic_range_eV": 0.0, "absorption_of_a_small_sphere_in_water_um2_per_um3": {"400 to 700 nm": 20, "700 to 1350 nm": 5.2}, "mean_interband_ε2_from_800_to_2500_nm": 48}, "ground_state": {"method": "r²SCAN", "program": "dft", "energy_above_hull_meV_per_atom": 45, "magnetic_order": "none"}, "notes_on_the_results": {"notes": ["The free electrons' plasma energy is 2.99 eV (3.3 along a, 3.2 along b and 2.3 along c). The plasmon is given for light polarised along a, where the crystal conducts best. That polarisation's ε₁ first rises through zero at 0.31 eV, but with an ε₂ of 179 that is too damped to count as a plasmon. The lowest zero that is sharp, or has little loss, is the plasmon at 19.68 eV.", "For light polarised along a, the ε₂ of the transitions between bands is already over 1 at 0.3 eV, the lowest energy that is looked at, so no onset is given. A clear window, in which it stays under 1 just above the plasmon, is looked for only where the plasmon lies under 5 eV.", "At 633 nm, by axis, ε is −9.7 + 18i along a, −1.7 + 19i along b and −0.02 + 26i along c. Depending on the polarisation, it reflects 64% along a, 54% along b and 58% along c, a contrast of 10 points.", "The absorption of a small sphere of it in water has no strong, clear peak between 0.5 and 5 eV, but rises to 41 μm² per μm³ by 5 eV. The sphere's plasmon needs ε₁ near −3.5 and a small ε₂.", "From 6.20 eV to 7.29 eV, ε₁ is negative for one polarisation and positive for another, and that is the widest of several such stretches. But to count as hyperbolic it has to be larger in size than ε₂ in both, and no such range is 0.05 eV wide. Within that stretch it comes nearest at 6.52 eV, where ε is −0.25 + 7.0i along a, 1.4 + 7.4i along b and −0.93 + 6.6i along c.", "The remaining notes are on the crystal's structure and ground state.", "Another structure of this formula, one built by analogy with a form of Ni₅Ge₂, in space group P6_3cm, lies 40 meV per atom below the crystal."]}, "run_times": {"this_property": ["r²SCAN single point with independent-particle optics (14 atoms, 420 k-points, 210-point k-mesh for the optics, 201 bands, k·p interpolation between the k-points): 2.9 min on 4 vCPUs (AMD EPYC)."]}}